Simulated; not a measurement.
{"formula": "Al2Ge2O7", "space_group": "C2/c", "property": "barrier to an ion's migration", "of": {"ion": "Al", "charge": 3, "mechanism": "vacancy", "path": "the easiest that leads in all three directions"}, "method": {"name": "r²SCAN in a supercell, on paths from nudged elastic bands in the learned potential PET-OMat", "program": "The DFT code, with UPET 0.3.1 and ASE 3.30 for the paths"}, "notes": ["The barrier is the least energy, above the lowest form of one isolated vacancy, at which the hops that were found join into one network in three directions. The energy to make the vacancy, its binding to other defects, and zero-point motion are left out.", "The potential's own figures and the size corrections come from structures that the learned potential PET-OMat relaxed and DFT didn't. The potential was trained on PBE, and has no notion of charge.", "Each energy has its own size correction, for the strain between the defect and its periodic copies, which the potential finds in a cell of 264 atoms. By a sum over point charges, the charge's interaction with its copies makes the barrier too high by about 0.8 eV divided by the static permittivity, which wasn't calculated.", "Within one search, any second potential only recalculates the energies, with no atom moved, and its figures aren't given here.", "The search follows a limited number of forms and hops, and can miss a lower path.", "Fixed settings of the search for hops, unless a run says otherwise: BFGS relaxes the defect's forms to 0.015 eV/Å or for 150 steps, whichever comes first. Each hop is first relaxed halfway along, in up to 5 of the roomiest ways past the atoms in between. Only hops that may bear on a barrier, and a few more, get a band, by one of those ways. Another way gets one only if its middle lies below that band's top, so a lower way can be missed. A band starts with 5 to 9 images between its ends, and has springs of 1 eV/Å² and the improved tangent. FIRE moves it to 0.3 eV/Å or for 25 steps, and then, with its top image climbing and looser limits for the others, to 0.04 eV/Å or for 80 steps. A band that passes a resting place is split there. A top image that hasn't settled is then moved on its own, by BFGS. A hop is given up if its ends relax to other places, if over 0.12 eV/Å is left on its top image, or if an atom jumps over 2.2 Å between images. In a larger cell BFGS relaxes each form and saddle to 0.01 eV/Å or for 110 steps, with a saddle kept from moving along its band. Any band still running 120 minutes into the search is stopped, and so is any relaxation at 180 minutes.", "Fixed settings of DFT's correction of a hop: it takes up to 10 quasi-Newton steps, which start from the potential's force constants and move no atom over 0.2 Å. They end once the next is predicted to change the energy by under 0.02 eV, or 0.06 after the last that is allowed, and that change is added. A saddle whose first forces reach 0.15 eV/Å (rms) is also tested by a step off it, if any step is left.", "The remaining notes are on the crystal's structure and ground state.", "The gap in r²SCAN is typically 20 to 30% too narrow, by our tests."], "values": {"barrier_in_all_three_directions_eV": 1.94, "hops_calculated_in_DFT": [{"between": "two Al sites", "length_Å": 2.87, "saddle_above_the_lowest_form_eV": 1.77}, {"between": "two Al sites", "length_Å": 2.88, "saddle_above_the_lowest_form_eV": 1.94}], "neighbours_of_the_moving_ion": {"at_the_limiting_saddle": "3 O at 1.67 to 1.83 Å", "nearest_other_atom_there": "O at 2.43 Å", "nearest_O_there_had_they_not_moved": "1.37 to 2.09 Å", "nearest_O_when_it_is_on_its_lattice_site": "5 at 1.74 to 1.92 Å"}, "size_correction_in_the_barrier_eV": -0.2, "by_the_learned_potential_alone": {"barrier_in_all_three_directions_eV": 2.15, "energies_along_the_limiting_hop_without_size_correction_eV": [0.0, 0.41, 2.35, 1.88, 1.5, 1.42, 1.21, 0.69, 0.0], "limiting_hop_bows_by_Å": 1.3}}, "structure": {"cell": {"a": 7.159, "b": 7.742, "c": 9.716, "beta": 110.5}, "sites": [["Al", "8f", 0.1706, 0.0769, 0.4788], ["Ge", "8f", 0.2406, 0.2518, 0.7945], ["O", "4e", 0, 0.6657, 0.25], ["O", "8f", 0.1008, 0.0831, 0.1026], ["O", "8f", 0.2111, 0.2723, 0.3714], ["O", "8f", 0.2135, 0.4314, 0.1016]], "relaxed_in": "r²SCAN", "starting_structure": "a measured one from the Crystallography Open Database"}, "ground_state": {"method": "r²SCAN", "program": "dft", "energy_above_hull_meV_per_atom": 28, "magnetic_order": "none"}, "notes_on_the_results": {"notes": ["The supercell has 88 atoms and repeats every 9.8 Å, with the crystal's lattice held. The vacancy is made by removing Al³⁺, against a uniform background charge, so no polaron goes with it. A real vacancy may take a lower charge than that. PET-MAD was tried first, but didn't reach the saddle of a hop that might decide the barrier.", "The path also needs 1 other kind of hop, with a lower saddle, which this calculation left to the potential.", "On the potential's vacancy and saddle, r²SCAN found forces of 1.15 eV/Å (rms). Relaxing them in r²SCAN moved atoms by up to 0.43 Å. That took 5 steps for the vacancy and 7 steps for the saddle.", "Of 9 candidate hops, the potential has a finished band for 5. With no correction for the cell's size, it has the limiting hop's top at 2.35 eV. The lowest hops that this calculation left to the potential are one of 4.26 Å in the ac plane, with its top at 1.52 eV; one of 5.71 Å in the ac plane, at 3.15 eV; one of 5.27 Å along ⟨110⟩, at 3.15 eV. Those with no finished band include one of 4.74 Å, whose roughly relaxed middle lies at 2.28 eV.", "The easiest path, which crosses the crystal along c, takes 1.77 eV, by a calculation that rests partly on structures which only the potential relaxed."]}, "run_times": {"this_property": ["The learned potential PET-MAD, relaxations and nudged elastic bands for a vacancy's hops, then single points of the smaller cell in PET-OMat (87 atoms, at least 2 paths, minima and saddles relaxed again with 263 atoms): 26 min on 16 vCPUs (AMD EPYC).", "The learned potential PET-OMat, relaxations and nudged elastic bands for a vacancy's hops, then single points of the smaller cell in PET-MAD (87 atoms, at least 5 paths, minima and saddles relaxed again with 263 atoms): 11 min on 16 vCPUs (Intel Xeon).", "The learned potential PET-OMat, finite-difference Hessian to precondition DFT's steps, 3 runs (87 atoms): 67 to 81 s each on 4 vCPUs (AMD EPYC), summing to 3.7 min.", "r²SCAN single point, 23 runs (87 atoms, 1 k-point, charged cell): 17 to 37 s each on 4 vCPUs (AMD EPYC), summing to 8.5 min.", "Together these used 11 vCPU-hours."]}}